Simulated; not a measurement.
{"material": "amorphous Ta₀.₉Si₀.₁O₂.₄₅ on 4H-SiC", "family": "amorphous insulators on GaN and silicon carbide", "design": {"channel": "4H-SiC", "host": "Ta", "guest": "Si", "share": 0.1, "nitrogen": 0}, "what": "band alignment of amorphous Ta₀.₉Si₀.₁O₂.₄₅ on 4H-SiC(0001)", "method": "The line-up is the mean of 10 stacks in r²SCAN, and the insulator's edges are the median of 6 vibrating cells in dielectric-dependent PBE0. All were quenched with the learned potential PET-MAD. The channel's edges are HSE06's, with spin–orbit coupling. The code is our DFT code, but for the channel's lattice and spin–orbit shift and the permittivity, which are VASP's. The interfaces are abrupt, with no interlayer. A stack has a gap if r²SCAN gives it over 0.3 eV at its one k-point. The others are averaged in, and the barriers are unsound if they are the majority. The optical permittivity is from r²SCAN in VASP.", "check_against_measurements": {"summary": "Barriers for holes were compared with 18 photoemission values from three groups, mostly of simple oxides on GaN. A change of insulator within one group's values was 0.63 eV off, against 1.03 eV for predicting no change, but among the metal oxides alone it was hardly better than predicting no change. Barriers for electrons failed the same check (1.6 eV off, no better than no change), and oxynitrides, the interface's own dipole and the other properties are unchecked.", "properties": {"barrier for holes": {"bar": "missed, with an error in a change of 0.63 eV, where 0.5 was allowed and predicting no change gives 1.03", "least_change_taken_as_resolved": "0.65 eV"}}, "failed": {"barrier for electrons": "an error in a change of 1.63 eV, against a bar of 0.50 and 1.60 for predicting no change"}}, "known_limit": "Against 12 measured cases on GaN and SiC, ten of this method's conduction edges were within about 0.8 eV, as often high as low. MgO's was about 3 eV too low, and that of an oxide of Al and Ti 1.5 eV too high. So a change in the barrier for electrons between insulators was no better than predicting none.", "caveats": ["By our own rule, a cell is partly crystallised if its cations' strongest Bragg peak is over half a perfect crystal's. Glassy ones have 0.15 to 0.4 of it, and some lie between.", "The hybrid's gaps of these glasses can miss those of real films by about 2 eV either way. Silica's is 9.9 eV against a measured 8.9 (Afanas'ev and Stesmans, 2000), and MgO's barriers on GaN are 2.3 eV for holes and 0.1 for electrons, against a measured 1.2 and 2.8 (Supardan and colleagues, 2019)."], "percent_of_stacks_with_a_gap": 100.0, "channel_gap_ev": 3.137, "values": {"electron_barrier_ev": 0.313, "hole_barrier_ev": 2.338, "insulator_gap_ev": 5.788, "density_g_cm3": 6.318, "optical_permittivity": 3.67}, "standard_errors_of_sampling": {"electron_barrier_ev": 0.081, "hole_barrier_ev": 0.099, "insulator_gap_ev": 0.099, "density_g_cm3": 0.138, "optical_permittivity": 0.089}, "partly_crystallised_but_counted_with_the_rest": {"stacks": "0 of 10", "cells_of_the_glass": "0 of 6"}, "definitions": "The barrier for holes is the channel's valence edge less the insulator's, and that for electrons is the insulator's conduction edge less the channel's. By our own rule, the glass's valence edge passes over one filled level for every 20 anions, which in oxides usually puts it 0.2 to 0.7 eV under the highest, and with nitrogen can put it further. Its conduction edge passes over up to as many empty levels that are spread over fewer than ten atoms.", "run_times": ["r²SCAN and HSE06 on the channel's crystal in our DFT code (8 atoms): 8 s on 16 vCPUs (Intel Xeon).", "melt, quench and vibrations of the glass with PET-MAD, 6 runs (100 atoms): 1,555 to 1,980 s each on 4 vCPUs (AMD EPYC).", "r²SCAN relaxation of the glass in our DFT code, 6 runs (100 atoms): 198 to 371 s each on 16 vCPUs (AMD EPYC, Intel Xeon).", "levels of the glass in our DFT code, once with HSE06 and twice with dielectric-dependent PBE0, 6 runs (100 atoms): 230 to 503 s each on 16 vCPUs (AMD EPYC, Intel Xeon).", "melt and quench of the insulator on the channel with PET-MAD, 10 runs (273 atoms): 655 to 1,589 s each on 16 vCPUs (AMD EPYC, Intel Xeon).", "r²SCAN relaxation of the stack in our DFT code, 10 runs (369 atoms): 170 to 363 s each on 16 vCPUs (AMD EPYC, Intel Xeon)."]}